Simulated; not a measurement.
{"formula": "Pd4Sn3Ge", "space_group": "Pm", "property": "electric field gradients and quadrupole couplings", "method": {"name": "r²SCAN", "program": "our DFT code", "known_error": "In our tests on 74 crystals, 83 quadrupole couplings of various elements lay typically 10% from the measured ones, and within 25% four times in five, though small ones can be far off."}, "notes": ["The gradients are for atoms at rest. Vzz is the tensor's principal value of largest size. A coupling is the size of eQVzz/h, for the isotope's tabulated quadrupole moment Q (Stone, IAEA, INDC(NDS)-0833, 2021). A site's number counts its element's sites in the structure's order.", "Spin–orbit coupling is left out, which can move the gradients at and beside Sn. In our tests it moved some heavy elements' by next to nothing, and Bi's in Bi₂Se₃ by over half."], "caution": "Some of these results are doubtful; see the notes after them.", "structure": {"cell": {"a": 6.073, "b": 3.812, "c": 6.45, "beta": 90.26}, "sites": [["Pd", "1a", 0, 0, 0], ["Pd", "1a", 0.4711, 0, 0.109], ["Pd", "1b", 0.0044, 0.5, 0.6013], ["Pd", "1b", 0.4915, 0.5, 0.473], ["Sn", "1a", 0.3056, 0, 0.707], ["Sn", "1a", 0.8031, 0, 0.3795], ["Sn", "1b", 0.69, 0.5, 0.8875], ["Ge", "1b", 0.186, 0.5, 0.211]], "relaxed_in": "r²SCAN", "starting_structure": "a calculated one from the Open Quantum Materials Database"}, "values": {"sites": {"Pd1": {"Vzz_1e21_V_per_m2": 2.67, "asymmetry": 0.58, "isotope": "105Pd", "quadrupole_coupling_size_MHz": 42.6, "highest_NQR_line_MHz": 12.1}, "Pd2": {"Vzz_1e21_V_per_m2": -2.12, "asymmetry": 0.87, "isotope": "105Pd", "quadrupole_coupling_size_MHz": 33.8, "highest_NQR_line_MHz": 9.13}, "Pd3": {"Vzz_1e21_V_per_m2": 2.27, "asymmetry": 0.48, "isotope": "105Pd", "quadrupole_coupling_size_MHz": 36.3, "highest_NQR_line_MHz": 10.5}, "Pd4": {"Vzz_1e21_V_per_m2": 1.7, "asymmetry": 0.8, "isotope": "105Pd", "quadrupole_coupling_size_MHz": 27.1, "highest_NQR_line_MHz": 7.42}, "Sn1": {"Vzz_1e21_V_per_m2": -7.12, "asymmetry": 0.62}, "Sn2": {"Vzz_1e21_V_per_m2": -8.25, "asymmetry": 0.52}, "Sn3": {"Vzz_1e21_V_per_m2": -9.94, "asymmetry": 0.78}, "Ge": {"Vzz_1e21_V_per_m2": 6.02, "asymmetry": 0.82, "Vzz_axis": "at 86° to its shortest bond (to Pd)", "isotope": "73Ge", "quadrupole_coupling_size_MHz": 28.5, "highest_NQR_line_MHz": 4.48}}}, "ground_state": {"method": "r²SCAN", "program": "our DFT code", "energy_above_hull_meV_per_atom": 13, "magnetic_order": "none"}, "notes_on_the_results": {"notes": ["By Löwdin's projections, Ge's p orbital along the axis of Vzz holds 0.84 electrons, and the two across it 0.92 each on average. These counts move charge from anions to cations, so they compare only between sites with like neighbours, and to about 0.03 electron. In our tests an imbalance of under 0.2 electron followed the gradient poorly.", "The gradient at Pd1, Pd2, Pd3 and Pd4 is what is left of large parts that cancel. In our repeats of gradients over 0.3 × 10²¹ V/m² that passed our other checks, our DFT code's and VASP's sizes differed by over a quarter at 3 of 36 sites of Pd and 12 of 55 of Pt.", "At Pd1, Pd2, Pd3, Pd4, Sn1, Sn2 and Sn3, a coarser mesh of k-points may change the gradient by up to a quarter, or by 0.04 × 10²¹ V/m² where it is small.", "Where the asymmetry is near 1, Vzz's sign and axis say little."]}, "run_times": {"this_property": ["Our DFT code, r²SCAN single point with electric field gradients, 2 runs (8 atoms): 36 s (1,260 k-points) and 67 s (2,700 k-points) on 16 vCPUs (AMD EPYC).", "Our DFT code, r²SCAN single point (8 atoms, 560 k-points): 21 s on 16 vCPUs (AMD EPYC).", "Together these used 33 vCPU-minutes."]}}